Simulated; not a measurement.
{"formula": "AlP", "space_group": "P6_3/mmc", "property": "surface energy and work function", "of": {"face": "(1 0 -1 0)", "termination": "P, with 2 Al at 1.04 Å beneath it as cut"}, "method": {"name": "r²SCAN on a slab", "program": "dft", "known_error": "In our r²SCAN tests, work functions were 0.2 eV too low on average and up to 0.7 (37 faces of 16 crystals), and five elements' mean surface energies within 21% of measurement; compounds' are untested."}, "notes": ["The surface stress is rough: in our test on one face of a metal, it went from 0.8 to 1.9 N/m with the mesh and the thickness.", "The cut breaks 19.5 Al–P (2.52 Å) bonds per nm², for the two new faces together.", "The slab is bare and stoichiometric. A learned potential (PET-OMat) chose its cut and starting positions, from which r²SCAN relaxed it. A reconstruction may have been missed, and no other thickness was tried."], "structure": {"cell": {"a": 3.598, "c": 5.705}, "sites": [["Al", "2a", 0, 0, 0], ["P", "2c", "1/3", "2/3", 0.25]], "relaxed_in": "r²SCAN", "starting_structure": "a calculated one from the Materials Cloud three-dimensional crystals database, as copied in the data set Massive Atomic Diversity", "slab": {"atoms": 20, "thickness_A": 15.6, "surface_cell": {"a": 3.6, "b": 5.71, "gamma": 90.0}}}, "values": {"surface_energy_J_per_m2": 1.18, "work_function_eV": 5.92, "tensile_surface_stress_averaged_over_directions_N_per_m": 1.0, "outer_atoms_move_out_from_slab_middle_A": {"P": 0.06}}, "ground_state": {"method": "r²SCAN", "program": "dft", "energy_above_hull_meV_per_atom": 309, "magnetic_order": "none"}, "notes_on_the_results": {"notes": ["Another cut of this face gives 1.09 J/m².", "The remaining notes are on the crystal's structure and ground state.", "The crystal lies 309 meV per atom above another structure of this formula, a measured one (COD 9008831) in space group F-43m."]}, "run_times": {"this_property": ["The learned potential PET-OMat, first guess at the structure, which DFT may not use (4 atoms): 9 s on 4 vCPUs (AMD EPYC).", "The learned potential PET-OMat, screening and relaxations of candidate slabs, 3 runs (at most 112 atoms): from 24 s (1 face) to 2.9 min (13 faces) on 16 vCPUs, summing to 4.0 min.", "r²SCAN relaxation in a fixed cell (28 atoms, 42 k-points, cell with vacuum, 5 steps): 4 s on one H100 GPU.", "r²SCAN relaxation in a fixed cell (24 atoms, 66 k-points, cell with vacuum, 5 steps): 21 s on 16 vCPUs (AMD EPYC).", "r²SCAN single point, 2 runs: 15 s (4 atoms, 3,330 k-points) and 52 s (28 atoms, 90 k-points, cell with vacuum) on 4 vCPUs (AMD EPYC).", "r²SCAN single point, 2 runs: 5 s (8 atoms, 1,728 k-points) and 28 s (24 atoms, 144 k-points, cell with vacuum) on 16 vCPUs (AMD EPYC).", "r²SCAN relaxation in a fixed cell, 2 runs (20 atoms, 77 k-points, cell with vacuum): 13 s (5 steps) and 25 s (9 steps) on 16 vCPUs (AMD EPYC).", "r²SCAN single point, 2 runs (20 atoms, 160 k-points, cell with vacuum): 16 to 22 s each on 16 vCPUs (AMD EPYC).", "r²SCAN single point (4 atoms, 3,360 k-points): 26 s on 4 vCPUs (AMD EPYC).", "Together these used 1.7 vCPU-hours and 4 s of an H100.", "These runs were for 4 cuts of its faces together."]}}